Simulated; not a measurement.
{"formula": "RaBiAtO6", "space_group": "P312", "property": "electric field gradients and quadrupole couplings", "method": {"name": "r²SCAN", "program": "dft", "known_error": "In our tests on 74 crystals, 83 quadrupole couplings of various elements lay typically 10% from the measured ones, and within 25% four times in five, though small ones can be far off."}, "notes": ["The gradients are for atoms at rest. Vzz is the tensor's principal value of largest size. A coupling is the size of eQVzz/h, for the isotope's tabulated quadrupole moment Q (Stone, IAEA, INDC(NDS)-0833, 2021, and for Bi arXiv:2503.19488). The gradients are calculated with harder PAW data than usual, which can change the gradients at elements other than Bi by about a tenth.", "Spin–orbit coupling is left out, which can move the gradients at and beside Bi and At. In our tests it moved some heavy elements' by next to nothing, and Bi's in Bi₂Se₃ by over half.", "The remaining notes are on the crystal's structure and ground state.", "Nearly all the compounds of At and Ra from which the hull is built are copies of like elements' compounds, so a missing competing phase is likelier than usual.", "Spin–orbit coupling, left out unless a result names it, is strong in At. In our r²SCAN tests it raised four astatides' formation energies by 0.2 eV per At atom, lowered KAtF₄'s by as much, and narrowed the astatides' gaps by up to 0.9 eV."], "structure": {"cell": {"a": 5.758, "c": 5.858}, "sites": [["Ra", "1a", 0, 0, 0], ["Bi", "1d", "1/3", "2/3", 0.5], ["At", "1f", "2/3", "1/3", 0.5], ["O", "6l", 0.0069, 0.389, 0.7017]], "relaxed_in": "r²SCAN", "starting_structure": "a guess, made by putting other elements into another crystal's structure, with its cell estimated from like compounds, by learned potentials and a fit to DFT's volumes"}, "values": {"sites": {"Ra": {"Vzz_1e21_V_per_m2": -12.2, "asymmetry": 0.0}, "Bi": {"Vzz_1e21_V_per_m2": 10.2, "asymmetry": 0.0, "Vzz_axis": "along c", "isotope": "209Bi", "quadrupole_coupling_size_MHz": 105, "highest_NQR_line_MHz": 17.4}, "At": {"Vzz_1e21_V_per_m2": 0.193, "asymmetry": 0.0}, "O": {"Vzz_1e21_V_per_m2": 9.4, "asymmetry": 0.65, "isotope": "17O", "quadrupole_coupling_size_MHz": 5.82, "highest_NQR_line_MHz": 1.63}}}, "ground_state": {"method": "r²SCAN", "program": "dft", "energy_above_hull_meV_per_atom": 35, "magnetic_order": "none"}, "notes_on_the_results": {"notes": ["By Löwdin's projections, Bi's p orbital along the axis of Vzz holds 0.53 electrons, and the two across it 0.57 each on average. These counts move charge from anions to cations, so they compare only between sites with like neighbours, and to about 0.03 electron. In our tests an imbalance of under 0.2 electron followed the gradient poorly.", "The remaining notes are on the crystal's structure and ground state.", "Without spin–orbit coupling, a wide gap in r²SCAN of an oxide of Bi is typically within about 10% of the measured edge of absorption."]}, "run_times": {"this_property": ["r²SCAN single point with electric field gradients (9 atoms, 7×7×7 k-mesh, 800 eV cutoff): 15 s on 4 vCPUs (AMD EPYC).", "r²SCAN single point (9 atoms, 7×7×7 k-mesh): 12 s on 4 vCPUs (AMD EPYC).", "Together these used 1.8 vCPU-minutes."]}}